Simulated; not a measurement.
{"formula": "Cu3Co9O16", "space_group": "C222", "property": "refractive index and optical absorption", "method": {"name": "r²SCAN+U by independent particles, moved to HSE06's gap, without excitons, local fields, phonons or spin–orbit coupling", "program": "dft", "known_error": "We have no test on magnets, and in our tests on 54 other crystals with direct gaps over 1.2 eV, it missed the refractive index measured below the gap by 3% on average."}, "notes": ["The onsets share the error of HSE06's gap. In our tests on 44 magnetic insulators of 3d metals, HSE06 missed the measured gap, mostly an edge of absorption, by 0.7 eV on average, and was usually too wide.", "The remaining notes are on the crystal's structure and ground state.", "r²SCAN binds monovalent Cu in oxides too weakly against divalent Cu and the metal, by about 0.1 eV for each Cu atom in our test against measurement. So it makes Cu₂O unstable against CuO and Cu, though the real one is stable.", "r²SCAN+U can choose the wrong magnetic order, or give one to a crystal that really has none."], "caution": "Some of these results are doubtful; see the notes after them.", "values": {"refractive_index_at_long_wavelengths": 2.47, "electronic_permittivity": 6.09, "refractive_index_at_589_nm": 2.67, "refractive_index_at_589_nm_by_polarisation": {"along a": 2.65, "along b": 2.68, "along c": 2.68}, "birefringence_at_long_wavelengths": 0.029, "birefringence_at_589_nm": 0.035, "abbe_number": null, "onset_of_direct_absorption_at_1_per_μm_eV": 2.47, "onset_above_band_gap_eV": 0.01, "onset_of_direct_absorption_at_10_per_μm_eV": 2.97, "direct_absorption_at_589_nm_per_μm": 0, "efficiency_of_an_ideal_solar_cell_0.5_μm_thick_by_direct_absorption_percent": 12.9}, "structure": {"cell": {"a": 7.64, "b": 8.244, "c": 8.246}, "sites": [["Cu", "2a", 0, 0, 0], ["Cu", "4k", 0.25, 0.25, 0.75], ["Co", "2c", 0.5, 0, 0.5], ["Co", "8l", 0.1257, 0.3754, 0.1248], ["Co", "8l", 0.1241, 0.1256, 0.3746], ["O", "8l", 0.1238, 0.3939, 0.8939], ["O", "8l", 0.1248, 0.106, 0.6059], ["O", "8l", 0.1303, 0.3576, 0.3567], ["O", "8l", 0.1253, 0.1444, 0.1436]], "relaxed_in": "r²SCAN+U (U = 2.3 eV on Co)", "starting_structure": "a calculated one from the Materials Project"}, "ground_state": {"method": "r²SCAN+U", "program": "dft", "energy_above_hull_meV_per_atom": 17, "magnetic_order": "antiferromagnetic"}, "notes_on_the_results": {"notes": ["Every transition is moved up by 1.84 eV, which makes the least direct gap 2.47 eV, as in HSE06. That is also its band gap, to within 0.02 eV.", "The transition across r²SCAN+U's least direct gap is forbidden or nearly so: its Kane energy 2|p|²/m is under 0.01 eV. The first transition at that point whose mean Kane energy is 1 eV or more lies 2.56 eV higher.", "The polarisations' onsets lie close together: their spread, from where one reaches 1 per μm to where all do, is 0.02 eV.", "Up to 9 eV, the mean ε₂, smoothed by 0.1 eV, has peaks of 2.9 at 3.2 eV, 9.2 at 5.3 eV and 6.1 at 7.9 eV.", "The mean index rises by 0.3446 from 656 to 486 nm, for an Abbe number of 4.8, which doesn't count, since the crystal absorbs at or near those wavelengths.", "Sunlight (AM1.5G) offers 6.7 mA/cm² above the band gap of 2.46 eV, of which a film 500 nm thick on a mirror, with no reflection at its front, absorbs 6.5. With only the radiative loss of a perfect absorber with that gap, a film's efficiency would be 12.9%. That is as uncertain as the absorption near the edge.", "The shift exceeds the gap that it corrects, so the strength of the absorption near the edge is uncertain. Where that absorption is strong, the index is uncertain too, even at long wavelengths. In a magnet one shift for all transitions is crude, and those within an ion's own shell, which colour many such crystals, are missing. Its magnetic order, with its orbitals, has less symmetry than the given structure, and so adds to any difference between polarisations. Domains, or warmth, would average that part out.", "The order of its spins splits polarisations that the given structure makes alike, so the spread of the onsets is unsure, and the birefringence may owe something to that order.", "The remaining notes are on the crystal's structure and ground state.", "By learned potentials' estimate, a mixture with Cu₅Co₁₉O₃₂ (structure by analogy, space group R3m), which is not calculated here, lies about 3 meV per atom below the lowest calculated mixture of competing phases. That is too little for an estimate to count, so the energy above the hull may be too low. The estimate rests on a structure that a learned potential relaxed, and DFT didn't.", "In its magnetic order, a distortion strains the crystal by up to 0.2% and shifts atoms by up to 0.02 Å, which is averaged out in the structure that is given.", "The crystal has moments on Cu, which has no U, and in our tests on such compounds the gap in r²SCAN+U was typically a third of HSE06's."]}, "run_times": {"this_property": ["HSE06 single point with band energies (56 atoms, 16 k-points, bands at 4 k-points, spin-polarised): 4.5 min on 32 vCPUs (AMD EPYC).", "r²SCAN+U single point with independent-particle optics (56 atoms, 84 k-points, 526 bands, k·p interpolation between the k-points, spin-polarised): 8.9 min on 32 vCPUs (AMD EPYC).", "r²SCAN+U single point with independent-particle optics (56 atoms, 84 k-points, 1 k-point for the optics, 157 empty bands, spin-polarised): 66 min on 16 vCPUs (AMD EPYC).", "Together these used 25 vCPU-hours."]}}